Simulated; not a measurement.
{"formula": "CsKZn2Sb2", "space_group": "P-3m1", "property": "band gap", "method": {"name": "HSE06, without phonons or spin–orbit coupling, but for the values that name the coupling", "program": "dft", "known_error": "In our tests on 150 semiconductors to which it gave 1 to 4 eV, HSE06 missed the measured gap by 0.3 eV on average, and was up to about 1 eV too narrow in ionic ones."}, "notes": ["The change that spin–orbit coupling makes to the gap is from HSE06 made self-consistent with it.", "In our tests on 16 gaps under 4 eV, HSE06 with the coupling was 0.2 eV narrower than measured on average, and it can be 1 eV narrower in an ionic crystal."], "structure": {"cell": {"a": 4.526, "c": 11.167}, "sites": [["Cs", "1a", 0, 0, 0], ["K", "1b", 0, 0, 0.5], ["Zn", "2d", "1/3", "2/3", 0.2705], ["Sb", "2d", "1/3", "2/3", 0.7325]], "relaxed_in": "r²SCAN+rVV10", "starting_structure": "a calculated one from the Alexandria database"}, "values": {"band_gap_eV": 1.29, "gap_type": "indirect, but nearly direct", "valence_top_at": "Γ", "conduction_bottom_at": "M", "least_direct_gap_eV": 1.31, "least_direct_gap_at": "Γ", "band_gap_with_spin_orbit_eV": 1.07, "least_direct_gap_with_spin_orbit_eV": 1.09}, "ground_state": {"method": "r²SCAN+rVV10", "program": "dft", "energy_above_hull_meV_per_atom": 0, "band_gap_eV": 0.93, "band_gap_with_spin_orbit_eV": 0.74, "magnetic_order": "none"}, "run_times": {"this_property": ["HSE06 single point, 2 runs (6 atoms): 13 s (72 k-points) and 15 s (36 k-points) on 16 vCPUs (Intel Xeon).", "HSE06+SOC single point (6 atoms, 36 k-points): 47 s on 16 vCPUs (Intel Xeon).", "Together these used 20 vCPU-minutes."]}}